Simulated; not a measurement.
{"formula": "CaCu2SiSe4", "space_group": "I-42m", "property": "Bader charges", "method": {"name": "r²SCAN, with Bader's analysis of the density", "program": "our DFT code", "known_error": "In our tests on over 100 crystals, our DFT code's and VASP's mean charges of an element differed by 0.01 e in the median, and by about 0.3 e at most, in perchlorates, where our DFT code's match a calculation with all the electrons."}, "notes": ["A Bader charge is not an oxidation state: in a salt it's usually smaller, and in an alloy it also counts how the atoms share the space.", "Our own script averages the atoms' charges, and gives any maximum of the density on a bond between two like atoms of a non-metal or metalloid to those atoms.", "The remaining notes are on the crystal's structure and ground state.", "r²SCAN puts Cu's and Ag's filled d levels too high, so such a compound's gap is typically 0.6 to 1.1 eV too narrow, and can close."], "values": {"mean_charges_e": {"Ca": 1.53, "Cu": 0.4, "Si": 2.2, "Se": -1.13}, "mean_basin_volumes_Å3": {"Ca": 15.6, "Cu": 16.1, "Si": 8.5, "Se": 32.1}}, "structure": {"cell": {"a": 6.155, "c": 9.747}, "sites": [["Ca", "2a", 0, 0, 0], ["Cu", "4d", 0, 0.5, 0.25], ["Si", "2b", 0, 0, 0.5], ["Se", "8i", 0.2103, 0.2103, 0.3605]], "relaxed_in": "r²SCAN", "starting_structure": "a calculated one from the Alexandria database"}, "ground_state": {"method": "r²SCAN", "program": "our DFT code", "energy_above_hull_meV_per_atom": 64, "magnetic_order": "none"}, "run_times": {"this_property": ["Our DFT code, r²SCAN single point with Bader charges (8 atoms, 200 k-points): 23 s on 4 vCPUs (AMD EPYC)."]}}